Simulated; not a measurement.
{"formula": "K3Sm(BO3)2", "space_group": "Pnma", "property": "phonon spectrum", "method": {"name": "harmonic phonons by finite displacements in r²SCAN", "program": "Our DFT code for the forces and phonopy 4.13 for the interpolation, with our own scripts for the force constants and sums", "known_error": "In our tests of r²SCAN, 11 of 136 crystals with a measured structure had an imaginary mode, and in 7 crystals whose lowest mode was at 20i to 73i cm⁻¹, VASP's lay within 9 cm⁻¹ of it."}, "notes": ["The force constants are from frozen waves at 8 distinct wavevectors, on a superlattice that is at least 14 Å across.", "The LO–TO splitting is from Born charges and ε∞ found by perturbation theory in our DFT code with r²SCAN.", "The optical frequencies at Γ are without the shift of the longitudinal modes.", "The zone's boundary is listed only where a wave doubles the cell.", "The dispersion's lines are in the reciprocal axes of the conventional cell, and run from Γ up to the wave that doubles the primitive cell. A point with * is interpolated, which is least sure for the lowest branches, and can make a real mode imaginary. At ζ = 0 the longitudinal modes have their shift for that direction. Only the lowest and the highest modes are listed, and … stands for the rest.", "A negative frequency is an imaginary one.", "Wavevectors q are in the reciprocal axes of the conventional cell.", "Our tests of these vibrations against measurement had no crystal with a partly filled 4f shell in the core.", "The remaining notes are on the crystal's structure and ground state.", "Sm is calculated as trivalent, with its 4f electrons held in the core, so their moment and levels are left out. Its PAW file is pslibrary's, regenerated with an added f projector that was set by agreement with VASP.", "Sm's empty 4f level may really lie below the conduction band, and narrow the gap.", "The gap in r²SCAN is usually too narrow, unless a real 4f level lies inside it."], "caution": "Some of these results are doubtful; see the notes after them.", "values": {"has_imaginary_modes": true, "most_imaginary_frequency_cm-1": -25, "most_imaginary_at": "Γ", "highest_frequency_cm-1": 1405, "optical_frequencies_at_gamma_cm-1": [-25, 19, 26, 30, 61, 61, 74, 75, 85, 86, 89, 89, 89, 90, 91, 92, 98, 99, 106, 106, 109, 110, 116, 116, 119, 121, 121, 126, 130, 132, 134, 136, 136, 137, 140, 140, 148, 150, 152, 152, 154, 156, 156, 160, 162, 171, 175, 179, 184, 184, 188, 193, 196, 196, 198, 198, 199, 204, 206, 206, 208, 214, 215, 220, 220, 220, 225, 227, 227, 231, 232, 236, 240, 241, 242, 244, 247, 249, 254, 258, 259, 259, 263, 267, 274, 280, 284, 287, 292, 316, 320, 320, 322, 559, 559, 576, 578, 594, 596, 600, 602, 603, 608, 612, 617, 629, 629, 664, 666, 739, 739, 742, 743, 778, 780, 780, 782, 916, 918, 919, 922, 935, 937, 940, 941, 1190, 1190, 1193, 1193, 1195, 1196, 1201, 1201, 1205, 1218, 1245, 1259, 1333, 1344, 1356, 1375], "highest_longitudinal_frequency_at_gamma_cm-1": 1405, "frequencies_at_zone_boundary_cm-1": {"q = (1/2, 0, 0)": [-16, -16, 30, 30, 37, 37, 52, 52, 75, 75, 78, 78, 86, 86, 92, 92, 95, 95, 99, 99, 101, 101, 106, 106, 111, 111, 112, 112, 122, 122, 128, 128, 128, 128, 136, 136, 139, 139, 143, 143, 147, 147, 160, 160, 165, 165, 166, 166, 168, 168, 175, 175, 185, 185, 189, 189, 197, 197, 200, 200, 203, 203, 204, 204, 220, 220, 225, 225, 227, 227, 228, 228, 230, 230, 235, 235, 241, 241, 243, 243, 249, 249, 259, 259, 260, 260, 276, 276, 284, 284, 300, 300, 317, 317, 352, 352, 559, 559, 577, 577, 596, 596, 602, 602, 604, 604, 610, 610, 652, 652, 654, 654, 739, 739, 742, 742, 779, 779, 783, 783, 918, 918, 920, 920, 936, 936, 941, 941, 1193, 1193, 1193, 1193, 1197, 1197, 1203, 1203, 1221, 1221, 1235, 1235, 1342, 1342, 1393, 1393], "q = (0, 0, 1/2)": [7, 7, 26, 26, 36, 36, 44, 44, 70, 70, 74, 74, 80, 80, 88, 88, 92, 92, 98, 98, 101, 101, 109, 109, 114, 114, 117, 117, 124, 124, 128, 128, 135, 135, 138, 138, 142, 142, 144, 144, 145, 145, 149, 149, 159, 159, 163, 163, 169, 169, 184, 184, 184, 184, 190, 190, 199, 199, 200, 200, 204, 204, 209, 209, 216, 216, 224, 224, 228, 228, 231, 231, 232, 232, 239, 239, 242, 242, 245, 245, 252, 252, 259, 259, 263, 263, 272, 272, 283, 283, 304, 304, 316, 316, 336, 336, 559, 559, 577, 577, 595, 595, 601, 601, 605, 605, 616, 616, 629, 629, 666, 666, 739, 739, 742, 742, 779, 779, 782, 782, 917, 917, 921, 921, 936, 936, 941, 941, 1193, 1193, 1194, 1194, 1196, 1196, 1198, 1198, 1225, 1225, 1278, 1278, 1337, 1337, 1368, 1368], "q = (1/2, 0, 1/2)": [13, 13, 26, 26, 39, 39, 65, 65, 69, 69, 73, 73, 82, 82, 88, 88, 95, 95, 98, 98, 105, 105, 108, 108, 112, 112, 120, 120, 121, 121, 125, 125, 130, 130, 135, 135, 139, 139, 141, 141, 154, 154, 154, 154, 158, 158, 162, 162, 168, 168, 171, 171, 184, 184, 193, 193, 197, 197, 205, 205, 205, 205, 208, 208, 216, 216, 223, 223, 226, 226, 226, 226, 233, 233, 233, 233, 241, 241, 244, 244, 249, 249, 259, 259, 263, 263, 276, 276, 290, 290, 301, 301, 319, 319, 344, 344, 559, 559, 577, 577, 596, 596, 602, 602, 602, 602, 611, 611, 652, 652, 652, 652, 739, 739, 742, 742, 779, 779, 783, 783, 918, 918, 920, 920, 936, 936, 941, 941, 1193, 1193, 1194, 1194, 1197, 1197, 1212, 1212, 1215, 1215, 1240, 1240, 1344, 1344, 1386, 1386], "q = (0, 1/2, 0)": [33, 33, 48, 48, 48, 48, 61, 61, 82, 82, 90, 90, 93, 93, 93, 93, 101, 101, 105, 105, 107, 107, 109, 109, 112, 112, 113, 113, 122, 122, 129, 129, 130, 130, 138, 138, 142, 142, 145, 145, 150, 150, 152, 152, 160, 160, 174, 174, 175, 175, 184, 184, 184, 184, 194, 194, 195, 195, 198, 198, 203, 203, 206, 206, 208, 208, 208, 208, 227, 227, 232, 232, 240, 240, 246, 246, 250, 250, 257, 257, 267, 267, 270, 270, 273, 273, 275, 275, 291, 291, 317, 317, 323, 323, 332, 332, 573, 573, 573, 573, 595, 595, 600, 600, 604, 604, 608, 608, 629, 629, 661, 661, 741, 741, 744, 744, 779, 779, 781, 781, 917, 917, 921, 921, 932, 932, 934, 934, 1184, 1184, 1188, 1188, 1197, 1197, 1215, 1215, 1231, 1231, 1280, 1280, 1344, 1344, 1360, 1360], "q = (0, 1/2, 1/2)": [34, 34, 45, 45, 50, 50, 61, 61, 83, 83, 85, 85, 92, 92, 94, 94, 101, 101, 103, 103, 108, 108, 112, 112, 116, 116, 119, 119, 122, 122, 131, 131, 131, 131, 135, 135, 138, 138, 141, 141, 148, 148, 150, 150, 164, 164, 167, 167, 178, 178, 179, 179, 186, 186, 187, 187, 197, 197, 199, 199, 203, 203, 208, 208, 211, 211, 215, 215, 227, 227, 236, 236, 239, 239, 244, 244, 250, 250, 251, 251, 259, 259, 270, 270, 272, 272, 285, 285, 293, 293, 317, 317, 323, 323, 333, 333, 572, 572, 575, 575, 595, 595, 595, 595, 606, 606, 610, 610, 629, 629, 661, 661, 741, 741, 744, 744, 779, 779, 781, 781, 917, 917, 921, 921, 932, 932, 935, 935, 1185, 1185, 1188, 1188, 1197, 1197, 1217, 1217, 1228, 1228, 1282, 1282, 1344, 1344, 1360, 1360], "q = (1/2, 1/2, 1/2)": [34, 34, 34, 34, 66, 66, 66, 66, 85, 85, 85, 85, 92, 92, 92, 92, 97, 97, 97, 97, 110, 110, 110, 110, 117, 117, 117, 117, 128, 128, 128, 128, 135, 135, 135, 135, 143, 143, 143, 143, 152, 152, 152, 152, 165, 165, 165, 165, 174, 174, 174, 174, 184, 184, 184, 184, 197, 197, 197, 197, 205, 205, 205, 205, 208, 208, 208, 208, 231, 231, 231, 231, 244, 244, 244, 244, 250, 250, 250, 250, 270, 270, 270, 270, 277, 277, 277, 277, 299, 299, 299, 299, 337, 337, 337, 337, 573, 573, 573, 573, 595, 595, 595, 595, 605, 605, 605, 605, 648, 648, 648, 648, 742, 742, 742, 742, 780, 780, 780, 780, 919, 919, 919, 919, 933, 933, 933, 933, 1186, 1186, 1186, 1186, 1207, 1207, 1207, 1207, 1244, 1244, 1244, 1244, 1362, 1362, 1362, 1362], "q = (1/2, 1/2, 0)": [35, 35, 35, 35, 64, 64, 64, 64, 85, 85, 85, 85, 95, 95, 95, 95, 98, 98, 98, 98, 109, 109, 109, 109, 116, 116, 116, 116, 125, 125, 125, 125, 136, 136, 136, 136, 147, 147, 147, 147, 153, 153, 153, 153, 162, 162, 162, 162, 171, 171, 171, 171, 188, 188, 188, 188, 197, 197, 197, 197, 202, 202, 202, 202, 210, 210, 210, 210, 233, 233, 233, 233, 246, 246, 246, 246, 250, 250, 250, 250, 269, 269, 269, 269, 275, 275, 275, 275, 299, 299, 299, 299, 338, 338, 338, 338, 573, 573, 573, 573, 596, 596, 596, 596, 605, 605, 605, 605, 649, 649, 649, 649, 742, 742, 742, 742, 780, 780, 780, 780, 919, 919, 919, 919, 933, 933, 933, 933, 1185, 1185, 1185, 1185, 1208, 1208, 1208, 1208, 1243, 1243, 1243, 1243, 1362, 1362, 1362, 1362]}, "dispersion_cm-1": {"(ζ, 0, 0)": {"ζ = 0": [-25, 0, 0, 0, 19, 26, 30, 61, 61, 74, 75, 85, 86, 89, 89, 89, 91, 92, "…", 1261, 1333, 1344, 1375, 1405], "ζ = 1/4*": [-22, 4, 17, 27, 30, 32, 50, 51, 70, 74, 75, 81, 83, 83, 84, "…", 1252, 1337, 1344, 1381, 1402], "ζ = 1/2": [-16, -16, 30, 30, 37, 37, 52, 52, 75, 75, 78, 78, 86, 86, 92, 92, 95, 95, 99, 99, 101, 101, 106, 106, 111, 111, 112, 112, 122, 122, "…", 1203, 1203, 1221, 1221, 1235, 1235, 1342, 1342, 1393, 1393]}, "(0, ζ, 0)": {"ζ = 0": [-25, 0, 0, 0, 26, 30, 46, 61, 61, 74, 75, 85, 87, 89, 89, 89, 90, 91, "…", 1280, 1333, 1344, 1356, 1375], "ζ = 1/4*": [14, 23, 31, 33, 37, 47, 66, 71, 73, 80, 82, 83, 84, 91, 91, "…", 1283, 1336, 1349, 1352, 1370], "ζ = 1/2": [33, 33, 48, 48, 48, 48, 61, 61, 82, 82, 89, 89, 93, 93, 93, 93, 101, 101, 105, 105, 107, 107, 109, 109, 112, 112, 113, 113, 122, 122, "…", 1215, 1215, 1231, 1231, 1280, 1280, 1343, 1343, 1360, 1360]}, "(0, 0, ζ)": {"ζ = 0": [-25, 0, 0, 0, 19, 26, 30, 61, 61, 74, 75, 85, 86, 89, 89, 90, 90, 91, "…", 1289, 1333, 1344, 1356, 1377], "ζ = 1/4*": [-20, 17, 22, 22, 23, 30, 37, 53, 64, 65, 75, 83, 85, 87, 87, "…", 1286, 1334, 1341, 1360, 1374], "ζ = 1/2": [7, 7, 26, 26, 36, 36, 44, 44, 70, 70, 74, 74, 80, 80, 88, 88, 93, 93, 99, 99, 101, 101, 109, 109, 114, 114, 117, 117, 124, 124, "…", 1198, 1198, 1225, 1225, 1278, 1278, 1337, 1337, 1368, 1368]}}, "density_of_states": {"bin_width_cm-1": 100, "percent_of_modes": [13, 28, 22, 4, 0, 5, 6, 6, 0, 6, 0, 4, 5, 3, 0], "percent_imaginary": 0.2}, "mean_frequency_cm-1": null, "zero_point_energy_meV_per_atom": null, "vibrational_entropy_J_per_K_mol_atoms": null, "isochoric_heat_capacity_J_per_K_mol_atoms": null}, "structure": {"cell": {"a": 8.982, "b": 7.129, "c": 11.149}, "sites": [["K", "4c", 0.0609, 0.25, 0.1323], ["K", "8d", 0.1967, 0.0035, 0.4038], ["Sm", "4c", 0.1278, 0.25, 0.6699], ["B", "4c", 0.4106, 0.25, 0.1156], ["B", "4c", 0.4392, 0.25, 0.6252], ["O", "4c", 0.0908, 0.25, 0.8859], ["O", "4c", 0.34, 0.25, 0.5323], ["O", "4c", 0.3804, 0.25, 0.7419], ["O", "4c", 0.4911, 0.25, 0.0094], ["O", "8d", 0.1285, 0.5813, 0.669]], "relaxed_in": "r²SCAN", "starting_structure": "a calculated one from the Materials Project"}, "ground_state": {"method": "r²SCAN", "program": "our DFT code", "energy_above_hull_meV_per_atom": 0, "magnetic_order_without_4f_moments": "none"}, "notes_on_the_results": {"notes": ["There are imaginary modes at 2 of the 8 wavevectors that were calculated. The lowest calculated mode is 25i cm⁻¹ at Γ. It has 87% of its kinetic energy on K and 12% on O, and moves the atoms mostly along b. K moves furthest. So the crystal would probably distort at 0 K, unless zero-point motion prevents it. Heat can make such a structure stable, which harmonic phonons can't show.", "The sums over the modes don't count as values, since they need every mode to be real. With every imaginary mode, which is 0.2% of all, taken as a real one of the same size, the sums over the zone give a mean frequency of 415 cm⁻¹, a zero-point energy of 77.2 meV per atom, and at 298 K an entropy of 23.4 and a heat capacity of 18.0 J/(K·mol of atoms). The lowest gap in the spectrum runs from 369 to 559 cm⁻¹.", "The remaining notes are on the crystal's structure and ground state.", "Learned potentials relaxed some other structures of this formula and put them higher, and DFT didn't calculate them, so one may still be lower."]}, "run_times": {"this_property": ["Our DFT code, r²SCAN single point (48 atoms, 16 k-points): 50 s on 4 vCPUs (AMD EPYC).", "Our DFT code, r²SCAN single point, 183 runs: from 17 s (48 atoms, 16 k-points) to 59 s (96 atoms, 8 k-points) on 16 vCPUs (AMD EPYC), summing to 1.9 h.", "Our DFT code, r²SCAN DFPT permittivity and Born charges with their ground state (48 atoms, 18 k-points): 6.4 min on 16 vCPUs (AMD EPYC).", "phonopy, phonon spectrum and thermal properties from given force constants (48 atoms): 13 s on 4 vCPUs (AMD EPYC).", "phonopy, phonon density of states from given force constants (48 atoms): 4 s on 4 vCPUs (AMD EPYC).", "phonopy, phonon dispersion from given force constants (48 atoms): 2 s on 4 vCPUs (AMD EPYC).", "Together these used 32 vCPU-hours."]}}